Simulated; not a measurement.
{"formula": "Ca4PbSn", "space_group": "P4/mmm", "property": "orbital make-up of the electronic states", "method": {"name": "r²SCAN, with Löwdin's projections of the states", "program": "our DFT code", "known_error": "In our tests on 61 crystals, our DFT code and VASP agreed within 0.05 eV on a centre and 1 point on a share nine times in ten, but another choice of orbitals often changes a share by 10 to 60% of itself, and typically moves a centre by 0.1 eV, or by 0.3 for an early metal's d and 0.7 for a metal's p."}, "notes": ["Our DFT code projects the states on free atoms' orbitals, made orthogonal by Löwdin's method, and our own script averages over energy, so counts and shares are approximate.", "A shell's centre is the mean energy of the middle 80% of its filled states, over all its element's atoms, and its marks are the means around their 10% and 90% points. Its count includes its share of the bonds, so a formally empty shell has one too.", "Energies are from the valence-band top, and states are counted down to −17 eV. A shell may have gaps between its marks, so its centre is a mean and needn't be a level. Weight in a distant band can pull a mark far out, and the centre too.", "The shares of the highest filled and the lowest empty state are means over any states that are degenerate with them. Those within 0.3 eV can differ, since a flatter band nearby can outweigh that state.", "The rest of the states lies in shells that aren't named, such as most elements' outer s, or in no orbital, as between the atoms. Most metals' empty p shells aren't projected on, so their neighbours' counts and shares take in part of that weight.", "The empty d shell of Ca is projected on for the shares, and not for the counts.", "The d shell of Ca is wide enough to take in part of the neighbours' states, so its weight in the filled states can be too high.", "These states are calculated without spin–orbit coupling, which would split Pb 6p and Sn 5p, and could mix or swap the make-up of the band edges.", "The remaining notes are on the crystal's structure and ground state.", "The ground state's two gaps alone don't show whether spin–orbit coupling has inverted the bands.", "Without spin–orbit coupling, the gap in r²SCAN of a compound of Pb, Bi or Po can be far wider than the real one, as it is in PbTe and Bi₂Te₃.", "With spin–orbit coupling a gap in r²SCAN is usually too narrow, unless the bands are inverted, so it needn't be nearer the real one than the gap without."], "values": {"filled_shells": {"Pb 6s": {"electrons_per_atom": 1.7, "centre_eV": -7.61, "lower_mark_eV": -7.7, "upper_mark_eV": -6.7}, "Pb 6p": {"electrons_per_atom": 4.6, "centre_eV": -0.6, "lower_mark_eV": -1.7, "upper_mark_eV": -0.1}, "Sn 5s": {"electrons_per_atom": 1.7, "centre_eV": -6.22, "lower_mark_eV": -6.4, "upper_mark_eV": -5.1}, "Sn 5p": {"electrons_per_atom": 4.6, "centre_eV": -0.66, "lower_mark_eV": -1.7, "upper_mark_eV": -0.1}}, "shares_within_0.3_eV_of_the_valence_band_top_percent": {"Pb 6p": 37, "Sn 5p": 33, "Ca 3d": 27, "the rest": 3}, "shares_within_0.3_eV_of_the_conduction_band_bottom_percent": {"Ca 3d": 70, "Pb 6s": 2, "Sn 5s": 1, "Sn 5p": 1, "Pb 6p": 1, "the rest": 25}, "shares_of_the_highest_filled_state_percent": {"Pb 6p": 64, "Ca 3d": 35, "the rest": 2}, "shares_of_the_lowest_empty_state_percent": {"Ca 3d": 64, "Pb 6s": 4, "the rest": 32}}, "structure": {"cell": {"a": 5.35, "c": 7.566}, "sites": [["Ca", "4i", 0, 0.5, 0.2509], ["Pb", "1a", 0, 0, 0], ["Sn", "1d", 0.5, 0.5, 0.5]], "relaxed_in": "r²SCAN", "starting_structure": "a calculated one from the Alexandria database"}, "ground_state": {"method": "r²SCAN", "program": "our DFT code", "energy_above_hull_meV_per_atom": 14, "magnetic_order": "none"}, "run_times": {"this_property": ["Our DFT code, r²SCAN single point with density of states, 2 runs (6 atoms, 144 k-points, 968-point k-mesh for the density of states): 13 to 14 s each on 16 vCPUs (Intel Xeon).", "Of these, the runs added for the analysis of the shells (methods run: r²SCAN) used 3.7 vCPU-minutes.", "Of these, the runs added for the analysis of the band edges (methods run: r²SCAN) used 3.5 vCPU-minutes.", "A calculation may also rest on runs that weren't added for it."]}}